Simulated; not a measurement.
{"material": "amorphous SiO₂/largely crystalline HfO₂ with an oxide layer of 75% Eu and 25% Rb", "family": "dipole layers between amorphous silica and largely crystalline hafnia", "design": {"dopant": "Rb", "codopant": "Eu", "share": 75}, "added_cations_1e14_per_cm2": {"Eu": 5.44, "Rb": 1.81}, "method": "Learned potentials made this structure. NEP89 quenched the two films, and PET-MAD relaxed them, and then, with every mass set to 25 u, melted the middle of the stack at 5000 K, held it at 3200 K for 4.5 ps, cooled it to 1400 K in 9 ps and then to 100 K, and relaxed it. r²SCAN in VASP at 420 eV (PAW, Γ point, dipole correction) then relaxed it for up to 12 steps, towards 0.12 eV/Å. Atoms tagged 0 stayed where the potentials put them, and those tagged 2 moved as one body. A threshold shift is the vacuum step of a blank, which is the same stack with a layer of HfO₂, less this stack's. The learned potential is poor for open 4f shells, so it melted Y in place of Eu, and only the DFT relaxation tells the two apart. There Eu is trivalent, with its 4f electrons held in the core, so their levels are left out of the gap. Our DFT code has no PAW file of Eu, Gd or Yb with 4f in the core, so VASP calculated these cells. The undoped ones are our DFT code's.", "check_against_measurements": "This method missed its check: for six elements, differences between mean shifts were 0.32 V off, where 0.25 was allowed and predicting no change gives 0.44. That supports a large change's direction, and not its size. The other quantities are unchecked. No measured shift was compared for Eu. No measured shift was compared for Rb.", "limits": "There is no silicon channel, gate metal or fixed charge, and the layer was put at the interface by hand. The potentials have no explicit long-range electrostatics. PET-MAD's energies favour large dipoles more than r²SCAN's do, so it probably exaggerates differences between layers. The slab's free faces can set its gap. The melt's height is fixed by an assumed volume for each oxide, which the added thickness mostly repeats.", "note": "This is one small glass. Its step scatters from glass to glass by 0.6 to 1.2 V, depending on the layer, so only the mean of many is a prediction. A state's shares are of its weight inside VASP's PAW spheres, and another division would give other shares.", "zero_of_the_shifts": "The blank only adds HfO₂ to HfO₂, which should shift nothing, yet its vacuum step lies 0.26 ± 0.05 V from that of the stack with no layer, for an unknown cause. So the zero of these shifts is unsure by about that much, and those from the blank were mostly more negative than the measured ones.", "threshold_shift_of_all_cells_V": {"mean": -0.809, "standard_error": 0.083, "cells": 127, "mean_from_the_stack_with_no_layer": -0.547}, "r2SCAN": {"vacuum_step_hafnia_less_silica_eV": 0.269, "slab_gap_eV": 3.7, "highest_filled_state_shares": {"O": 0.87, "Si": 0.0, "Hf": 0.02, "Eu": 0.1, "Rb": 0.0}, "lowest_empty_state_shares": {"O": 0.47, "Si": 0.52, "Hf": 0.0, "Eu": 0.0, "Rb": 0.01}, "threshold_shift_V": -1.234, "largest_force_left_eV_per_angstrom": 0.192, "dopants": {"Eu": {"effective_coordination_number": 5.51, "oxygen_bond_angstrom": 2.307, "share_of_its_oxygens_on_Si": 0.45, "share_of_its_oxygens_on_Hf": 0.45}, "Rb": {"effective_coordination_number": 4.46, "oxygen_bond_angstrom": 2.97, "share_of_its_oxygens_on_Si": 1.0, "share_of_its_oxygens_on_Hf": 0.0}}, "Si_O_Si_bridges": 42, "oxygens_on_one_Si": 12, "O_O_bonds": 0}, "HSE06_on_that_structure": {"slab_gap_eV": 4.627}, "structure_from_the_learned_potentials": {"cell_angstrom": [10.5, 10.5, 29.0], "elements": "O Si Si Si O O O Si O O O O O O O Si O O Si Si O O Si O O Si O O Si O Si O Si O Si O O O Si O O O O O Si Si O O O Si O O O O Si O O Si O O O O O Si O Si O Si Si Si O O O O Hf O O O Hf Hf O Hf O Hf Hf O O Hf O O O O Hf O O O O Hf Hf O O O Hf O O Hf O O O O Hf O Hf Hf O O Hf Hf Hf O O O O O O O O O Hf O O Hf Hf Hf Hf O O O O Hf O O O O O Eu O O Rb Eu O Eu Eu Eu O O O O Rb O O Eu", "tags": "000101011001010100111011011100010111100000010000100101010111101011000101121212111112222212121112122222221121222112121211212212111121221211222111111111111111111111", "positions_angstrom": [[7.743, 0.365, 5.493], [9.655, 6.299, 8.112], [7.18, 1.645, 6.368], [9.837, 7.246, 11.023], [1.966, 5.513, 5.695], [2.29, 3.551, 9.516], [10.245, 7.582, 7.327], [1.875, 8.676, 10.067], [2.652, 7.272, 10.116], [6.762, 8.245, 5.298], [7.498, 1.3, 7.946], [0.072, 2.316, 10.646], [8.402, 5.485, 7.461], [8.694, 7.706, 15.468], [0.429, 5.288, 8.033], [10.018, 2.489, 12.212], [3.124, 0.401, 6.719], [3.268, 7.054, 7.457], [2.518, 0.248, 14.482], [3.269, 0.374, 11.631], [3.947, 6.63, 12.294], [9.973, 4.476, 5.741], [4.138, 7.106, 10.784], [8.627, 7.586, 11.96], [5.882, 6.712, 7.286], [0.098, 5.246, 13.181], [3.51, 2.428, 18.154], [7.058, 10.074, 10.082], [1.796, 0.036, 7.589], [5.55, 1.588, 6.168], [4.544, 6.226, 8.044], [2.519, 9.472, 11.341], [3.195, 3.532, 8.136], [9.253, 6.51, 9.648], [10.287, 1.12, 14.759], [0.49, 3.725, 12.752], [9.386, 2.37, 15.157], [1.057, 1.199, 8.484], [6.973, 10.341, 8.495], [4.412, 6.795, 5.159], [4.245, 4.676, 7.662], [9.366, 8.758, 5.307], [4.045, 2.17, 8.244], [4.863, 0.338, 11.364], [7.913, 9.271, 5.888], [8.308, 4.665, 6.064], [7.144, 5.593, 5.26], [2.264, 9.379, 8.635], [10.337, 1.144, 13.085], [2.872, 6.86, 5.88], [5.365, 10.351, 8.137], [4.801, 6.083, 9.651], [7.734, 9.245, 7.536], [9.142, 5.344, 13.912], [6.051, 6.814, 5.674], [2.598, 1.417, 10.629], [7.751, 3.126, 6.038], [9.647, 8.809, 16.216], [1.912, 9.324, 14.119], [1.387, 1.184, 15.221], [2.966, 0.998, 13.082], [1.903, 3.441, 7.124], [0.306, 8.425, 10.387], [0.908, 4.65, 6.601], [1.108, 5.727, 14.354], [5.943, 9.59, 11.253], [0.64, 10.018, 6.618], [0.274, 8.526, 6.127], [4.538, 0.976, 7.286], [1.436, 2.134, 9.794], [1.712, 7.989, 5.489], [8.493, 2.97, 12.299], [3.768, 7.652, 19.562], [2.341, 5.898, 22.02], [10.055, 2.346, 19.657], [10.314, 2.403, 21.813], [3.891, 0.171, 15.31], [2.342, 9.399, 22.023], [4.876, 2.445, 19.722], [4.821, 5.881, 19.684], [8.852, 6.101, 18.139], [10.224, 5.926, 19.689], [0.974, 7.58, 20.058], [3.808, 9.397, 23.42], [6.472, 0.654, 22.318], [7.587, 2.406, 22.021], [5.06, 5.904, 21.836], [6.472, 7.652, 22.318], [3.388, 7.194, 15.836], [5.103, 0.651, 23.793], [5.989, 8.033, 15.617], [7.918, 4.154, 23.837], [10.253, 9.376, 19.648], [6.228, 4.222, 20.133], [1.008, 4.197, 20.182], [7.585, 9.404, 22.023], [6.23, 7.635, 20.214], [3.808, 2.397, 23.42], [9.064, 2.403, 23.401], [10.357, 7.653, 23.768], [7.916, 0.655, 23.836], [10.313, 5.902, 21.813], [3.806, 5.898, 23.418], [5.059, 9.403, 21.837], [3.797, 9.732, 17.862], [2.312, 0.726, 18.555], [2.66, 7.647, 23.836], [8.989, 0.497, 19.653], [2.66, 4.148, 23.836], [5.103, 7.649, 23.793], [1.228, 0.648, 22.301], [6.715, 0.541, 16.417], [5.28, 9.731, 16.348], [1.228, 4.148, 22.298], [3.685, 0.626, 20.02], [2.659, 0.647, 23.841], [7.599, 4.164, 18.36], [9.064, 5.902, 23.4], [2.306, 4.063, 18.589], [3.677, 4.154, 20.089], [10.358, 4.149, 23.769], [8.954, 7.754, 20.028], [10.355, 0.652, 23.769], [5.103, 4.151, 23.794], [6.315, 9.299, 18.266], [5.06, 2.404, 21.837], [6.226, 0.715, 20.059], [8.968, 9.093, 17.73], [4.829, 9.377, 19.709], [3.674, 5.491, 17.929], [2.342, 2.396, 22.022], [7.568, 7.66, 18.633], [1.227, 7.649, 22.298], [9.063, 9.402, 23.401], [7.398, 0.863, 18.276], [7.586, 5.903, 22.021], [0.939, 5.566, 17.954], [9.02, 4.181, 19.84], [7.918, 7.652, 23.835], [6.472, 4.153, 22.319], [10.313, 9.402, 21.813], [6.227, 5.399, 14.273], [0.985, 0.669, 20.194], [1.161, 9.595, 18.209], [7.888, 4.528, 16.398], [7.783, 3.673, 14.396], [9.75, 10.192, 15.383], [0.327, 6.216, 11.876], [3.43, 3.771, 12.544], [9.881, 5.839, 16.122], [6.224, 2.571, 18.211], [2.529, 7.363, 13.916], [2.283, 7.6, 17.758], [5.236, 6.056, 16.116], [8.705, 2.415, 18.104], [0.449, 7.84, 16.413], [5.085, 8.393, 10.55], [6.266, 6.036, 18.163], [7.424, 3.994, 9.942], [6.452, 9.139, 12.677], [1.012, 2.389, 18.259], [7.321, 7.409, 13.728]]}, "structure_after_r2SCAN": {"cell_angstrom": [10.5, 10.5, 29.0], "elements": "O Si Si Si O O O Si O O O O O O O Si O O Si Si O O Si O O Si O O Si O Si O Si O Si O O O Si O O O O O Si Si O O O Si O O O O Si O O Si O O O O O Si O Si O Si Si Si O O O O Hf O O O Hf Hf O Hf O Hf Hf O O Hf O O O O Hf O O O O Hf Hf O O O Hf O O Hf O O O O Hf O Hf Hf O O Hf Hf Hf O O O O O O O O O Hf O O Hf Hf Hf Hf O O O O Hf O O O O O Eu O O Rb Eu O Eu Eu Eu O O O O Rb O O Eu", "tags": "000101011001010100111011011100010111100000010000100101010111101011000101121212111112222212121112122222221121222112121211212212111121221211222111111111111111111111", "positions_angstrom": [[7.743, 0.365, 5.493], [9.655, 6.299, 8.112], [7.18, 1.645, 6.368], [9.933, 7.393, 10.945], [1.966, 5.513, 5.695], [2.302, 3.57, 9.509], [10.245, 7.582, 7.327], [1.989, 8.748, 10.111], [2.784, 7.36, 10.168], [6.762, 8.245, 5.298], [7.498, 1.3, 7.946], [0.098, 2.386, 10.624], [8.402, 5.485, 7.461], [9.224, 8.107, 15.402], [0.429, 5.288, 8.033], [10.244, 2.649, 12.234], [3.124, 0.401, 6.719], [3.268, 7.054, 7.457], [3.109, 0.662, 14.51], [3.412, 0.47, 11.579], [4.178, 6.707, 12.291], [9.973, 4.476, 5.741], [4.293, 7.153, 10.776], [8.76, 7.868, 11.855], [5.882, 6.712, 7.286], [0.332, 5.446, 13.09], [4.119, 2.905, 18.131], [7.174, 10.121, 10.064], [1.796, 0.036, 7.589], [5.55, 1.588, 6.168], [4.544, 6.226, 8.044], [2.641, 9.536, 11.409], [3.195, 3.532, 8.136], [9.305, 6.575, 9.642], [10.856, 1.518, 14.78], [0.704, 3.945, 12.587], [9.995, 2.802, 15.166], [1.057, 1.199, 8.484], [6.973, 10.341, 8.495], [4.412, 6.795, 5.159], [4.245, 4.676, 7.662], [9.366, 8.758, 5.307], [4.045, 2.17, 8.244], [4.966, 0.384, 11.164], [7.913, 9.271, 5.888], [8.308, 4.665, 6.064], [7.144, 5.593, 5.26], [2.264, 9.379, 8.635], [10.775, 1.389, 13.114], [2.872, 6.86, 5.88], [5.365, 10.351, 8.137], [4.842, 6.091, 9.634], [7.734, 9.245, 7.536], [9.419, 5.576, 13.874], [6.051, 6.814, 5.674], [2.602, 1.406, 10.587], [7.751, 3.126, 6.038], [10.232, 9.169, 16.154], [2.536, 9.701, 14.327], [1.97, 1.657, 15.165], [3.37, 1.238, 12.985], [1.903, 3.441, 7.124], [0.406, 8.552, 10.322], [0.908, 4.65, 6.601], [1.428, 5.904, 14.197], [6.058, 9.649, 11.218], [0.64, 10.018, 6.618], [0.274, 8.526, 6.127], [4.538, 0.976, 7.286], [1.454, 2.153, 9.779], [1.712, 7.989, 5.489], [8.708, 3.039, 12.426], [4.43, 8.164, 19.527], [3.002, 6.396, 21.956], [10.688, 2.821, 19.616], [10.975, 2.901, 21.749], [4.529, 0.746, 15.26], [3.003, 9.897, 21.958], [5.484, 2.922, 19.693], [5.432, 6.381, 19.687], [9.426, 6.532, 18.149], [10.84, 6.397, 19.653], [1.608, 8.058, 19.962], [4.468, 9.895, 23.356], [7.133, 1.152, 22.254], [8.248, 2.904, 21.957], [5.72, 6.402, 21.772], [7.133, 8.15, 22.254], [3.842, 7.374, 15.754], [5.763, 1.149, 23.729], [6.443, 8.48, 15.666], [8.579, 4.652, 23.773], [10.892, 9.847, 19.59], [6.861, 4.713, 20.104], [1.646, 4.682, 20.147], [8.245, 9.902, 21.959], [6.877, 8.172, 20.172], [4.468, 2.895, 23.356], [9.725, 2.901, 23.337], [11.017, 8.151, 23.704], [8.577, 1.153, 23.772], [10.974, 6.4, 21.749], [4.467, 6.396, 23.354], [5.72, 9.901, 21.773], [4.454, 10.235, 17.794], [2.94, 1.204, 18.519], [3.32, 8.145, 23.772], [9.637, 0.96, 19.532], [3.32, 4.646, 23.772], [5.764, 8.147, 23.729], [1.888, 1.146, 22.237], [7.348, 1.094, 16.347], [5.909, 10.264, 16.312], [1.888, 4.646, 22.234], [4.33, 1.103, 19.962], [3.32, 1.145, 23.777], [8.194, 4.664, 18.424], [9.725, 6.4, 23.336], [2.923, 4.534, 18.585], [4.316, 4.619, 20.066], [11.019, 4.647, 23.705], [9.594, 8.235, 19.984], [11.016, 1.15, 23.704], [5.764, 4.649, 23.73], [6.978, 9.822, 18.199], [5.721, 2.902, 21.773], [6.874, 1.207, 20.011], [9.621, 9.45, 17.681], [5.491, 9.873, 19.66], [4.26, 5.979, 17.98], [3.003, 2.894, 21.958], [8.195, 8.141, 18.607], [1.888, 8.147, 22.234], [9.724, 9.9, 23.337], [8.016, 1.382, 18.239], [8.247, 6.401, 21.957], [1.52, 5.987, 17.925], [9.667, 4.657, 19.843], [8.578, 8.15, 23.771], [7.133, 4.651, 22.255], [10.973, 9.9, 21.749], [6.596, 5.654, 14.277], [1.624, 1.143, 20.136], [1.771, 10.095, 18.124], [8.327, 4.978, 16.428], [8.076, 3.84, 14.547], [10.352, 10.601, 15.418], [0.441, 6.398, 11.775], [3.568, 4.002, 12.648], [10.374, 6.136, 16.074], [6.825, 3.063, 18.19], [2.843, 7.643, 13.918], [2.862, 8.05, 17.724], [5.768, 6.4, 16.183], [9.308, 2.939, 18.105], [1.032, 8.187, 16.265], [5.266, 8.411, 10.508], [6.873, 6.531, 18.205], [7.762, 3.627, 9.943], [6.532, 9.305, 12.678], [1.633, 2.862, 18.229], [7.678, 7.663, 13.748]]}, "run_times": ["melt and quench of 2 cells with the learned potential PET-MAD, 64 runs (162 atoms): 2,958 to 5,435 s each on 4 vCPUs (AMD EPYC, Intel Xeon).", "r²SCAN relaxation in VASP, 127 runs (162 atoms): 1,085 to 6,194 s each on 16 vCPUs (AMD EPYC, Intel Xeon).", "HSE06 single point in VASP, 4 runs (162 atoms): 1,265 to 1,934 s each on 16 vCPUs (AMD EPYC, Intel Xeon)."]}